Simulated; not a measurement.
{"formula": "PbCeAg2Br8", "space_group": "P-1", "property": "relaxed structure and formation energy", "method": {"name": "r²SCAN+rVV10", "program": "dft", "known_error": "On compounds with a large volume per atom in our tests, it missed measured formation enthalpies by 0.06 eV per atom and volumes by 1.7% on average. Its competing phases and elements may have used any of our builds. Put on one zero, their energies agreed within 0.13 meV per atom in nine of ten, but about one magnetic run in fifty ended in another state."}, "notes": ["A learned potential took the relaxation's first steps, and DFT finished it. No distortion of lower symmetry was looked for, except any that an order of spins or orbitals brings, so the crystal may be unstable against one.", "The values with spin–orbit coupling rest on a further run, with no atom moved. All the others leave it out. In our tests on four compounds of Pb, formation energies lay 0.12 eV per atom below measured enthalpies on average without the coupling, and 0.03 below with it.", "The hull is built from a list of measured and predicted phases of these elements, in the same method. Most of those were relaxed by a learned potential and then loosely by DFT, which in a few left the potential's cell as it was.", "In our tests the cohesive energies of 22 transition metals missed by 0.4 eV per atom on average, and a compound carries its elements' errors in proportion.", "Without spin–orbit coupling, which lowers free atoms of Tl, Pb, Bi and Po, the cohesive energy is too high.", "A label such as Br1 counts that element's sites, in the structure's order.", "Our list of phases has no other structure of this formula, so none was compared.", "r²SCAN leaves the 4f electron of trivalent Ce at the Fermi level, which can make an insulator a metal. A partly filled 4f shell has several states in r²SCAN, and a calculation can end in one that is up to 0.1 eV per atom above the lowest.", "r²SCAN+rVV10 puts Cu's and Ag's filled d levels too high, so such a compound's gap is typically 1 to 2 eV too narrow, and can close."], "caution": "Some of these results are doubtful; see the notes after them.", "values": {"formation_energy_eV_per_atom": -1.105, "energy_above_hull_meV_per_atom": 43, "cohesive_energy_eV_per_atom": 3.24, "band_gap_eV": 0.42, "gap_is_direct": true, "least_direct_gap_eV": 0.42, "density_g_per_cm3": 5.27, "volume_Å3_per_atom": 31.56, "magnetic_order": "none", "formation_energy_with_spin_orbit_eV_per_atom": -1.081, "band_gap_with_spin_orbit_eV": 0.34, "least_direct_gap_with_spin_orbit_eV": 0.36, "dimensions_of_bonding": 3, "is_polar": false, "nearest_neighbours_Å": {"Ag–Br": 2.59, "Ce–Br": 2.76, "Pb–Br": 2.98}, "neighbours": {"Ag": "4 Br at 2.59 to 2.86 Å [AgBr₄, with angles of 92 to 150°]", "Pb": "6 Br (2 at 2.98, 2 at 3.03 and 2 at 3.08 Å) [PbBr₆ octahedron, angles 79 to 101°]", "Ce": "6 Br (2 at 2.76, 2 at 2.79 and 2 at 2.85 Å) [CeBr₆ octahedron, angles 87 to 93°]", "Br1": "1 Ce at 2.85 Å, 1 Ag at 2.86 Å and 1 Pb at 3.08 Å", "Br2": "1 Ce at 2.79 Å and 1 Pb at 3.03 Å", "Br3": "1 Ag at 2.59 Å and 1 Ce at 2.76 Å", "Br4": "2 Ag at 2.60 and 2.84 Å and 1 Pb at 2.98 Å"}, "shortest_distances_of_other_pairs_Å": {"Ag–Ag": 3.64}, "lowest_mixture_of_other_formulas": [{"formula": "Ag3Br4", "space_group": "C2/m", "share_of_atoms": 0.389, "formation_energy_eV_per_atom": -0.397, "structure_is_by_analogy": true}, {"formula": "PbBr2", "space_group": "Pnma", "share_of_atoms": 0.25, "formation_energy_eV_per_atom": -1.055, "structure_is_from": "the Materials Project"}, {"formula": "CeBr3", "space_group": "P6_3/m", "share_of_atoms": 0.222, "formation_energy_eV_per_atom": -2.185, "structure_is_from": "the Materials Project"}, {"formula": "CeBr4", "space_group": "I4_1/a", "share_of_atoms": 0.139, "formation_energy_eV_per_atom": -1.754, "structure_is_by_analogy": true}], "energy_above_that_mixture_meV_per_atom": 43}, "structure": {"cell": {"a": 6.784, "b": 6.829, "c": 8.808, "alpha": 108.51, "beta": 90.1, "gamma": 101.15}, "sites": [["Ag", "2i", 0.5022, 0.7064, 0.1911], ["Pb", "1a", 0, 0, 0], ["Ce", "1b", 0, 0, 0.5], ["Br", "2i", 0.0849, 0.7243, 0.1995], ["Br", "2i", 0.1294, 0.7658, 0.6741], ["Br", "2i", 0.3813, 0.2411, 0.5158], ["Br", "2i", 0.4154, 0.2592, 0.0883]], "relaxed_in": "r²SCAN+rVV10", "before_relaxation": {"source": "a calculated one from the Alexandria database", "space_group": "P-1", "cell": {"a": 7.079, "b": 7.333, "c": 8.926, "alpha": 106.21, "beta": 90.17, "gamma": 101.55}, "sites": [["Ag", "2i", 0.4711, 0.6595, 0.1839], ["Pb", "1a", 0, 0, 0], ["Ce", "1b", 0, 0, 0.5], ["Br", "2i", 0.1018, 0.756, 0.2128], ["Br", "2i", 0.1253, 0.7863, 0.6823], ["Br", "2i", 0.3647, 0.2394, 0.53], ["Br", "2i", 0.398, 0.2576, 0.0747]]}}, "notes_on_the_results": {"notes": ["With a gap as narrow as this crystal's, r²SCAN+rVV10 can put the wrong valley lowest, as it does in Ge.", "Through its 4 Br, Ag shares an edge with 1 Ag, and corners with 3 Pb and 2 Ce. Through its 6 Br, Pb shares edges with 2 Ce, and corners with 6 Ag. Through its 6 Br, Ce shares edges with 2 Pb, and corners with 4 Ag.", "The formation energy is relative to fcc Ag, fcc Pb, fcc Ce and solid Br₂.", "No lower state came from starting with parallel or opposed spins.", "The band gap is direct, at the zone-boundary point k = (0.5, 0, −0.5). The conduction bands are as low at the zone-boundary point k = (0, 0.5, 0), to within 0.01 eV. Here k is in the reciprocal axes of the conventional cell.", "Spin–orbit coupling changes the gap by at most a third, and on average narrows the direct gaps by under a third of the least one, so the bands are taken not to be inverted by it.", "Its Ce comes out tetravalent, with no moment, which is doubtful in a compound without N, O, F or Cl: in our tests Ce was trivalent in all 30 such compounds that had a gap and a measured structure, though most of their formulas ask for that. So the real crystal, if it exists, may have moments on Ce, and then a narrower gap or none, whatever the method's usual error."]}, "run_times": {"relaxation_and_ground_state": ["The learned potential PET-MAD, first guess at the structure, which DFT may not use (12 atoms): 11 s on 4 vCPUs (AMD EPYC).", "r²SCAN+rVV10 single point, 4 runs (12 atoms): from 10 s (24 k-points, spin-polarised) to 18 s (144 k-points) on 16 vCPUs (Intel Xeon), summing to 54 s.", "r²SCAN+rVV10 single point, 2 runs (12 atoms, 40 k-points): 9 s (light settings) and 15 s on 4 vCPUs (Intel Xeon).", "r²SCAN+rVV10 relaxation (12 atoms, 48 k-points, 7 steps): 20 s on 16 vCPUs (Intel Xeon).", "r²SCAN+rVV10 single point with band energies, 2 runs (12 atoms, 72 k-points): 13 s (bands at 39 k-points) and 18 s (bands at 196 k-points) on 16 vCPUs (Intel Xeon).", "r²SCAN+rVV10+SOC single point with band energies, 2 runs (12 atoms, 40 k-points): 13 s (bands at 14 k-points) and 21 s (with a search for the band edges over many further k-points) on 16 vCPUs.", "Together these used 39 vCPU-minutes."]}}